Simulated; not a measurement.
{"formula": "Cu2HgSnS4", "space_group": "I-42m", "property": "surface energy and work function", "of": {"face": "(0 0 1)", "termination": "half a plane of Cu, with 2 S at 1.19 Å beneath it as cut"}, "method": {"name": "r²SCAN on a slab", "program": "dft", "known_error": "In our r²SCAN tests, work functions were 0.2 eV too low on average and up to 0.7 (37 faces of 16 crystals), and five elements' mean surface energies within 21% of measurement; compounds' are untested."}, "notes": ["The surface stress is rough: in our test on one face of a metal, it went from 0.8 to 1.9 N/m with the mesh and the thickness.", "The cut leaves half of one plane on each side, and a face that ends in a whole plane can have very different values.", "The cut breaks 12.8 Cu–S (2.31 Å) bonds per nm², for the two new faces together.", "The slab is bare and stoichiometric. A learned potential (PET-OMat) chose its cut and starting positions, from which r²SCAN relaxed it. A reconstruction may have been missed, and no other thickness was tried.", "The values leave out spin–orbit coupling.", "The remaining notes are on the crystal's structure and ground state.", "r²SCAN puts Cu's and Ag's filled d levels too high, so such a compound's gap is typically 0.6 to 1.1 eV too narrow, and can close."], "caution": "Some of these results are doubtful; see the notes after them.", "structure": {"cell": {"a": 5.587, "c": 10.931}, "sites": [["Cu", "4d", 0, 0.5, 0.25], ["Hg", "2a", 0, 0, 0], ["Sn", "2b", 0, 0, 0.5], ["S", "8i", 0.2399, 0.2399, 0.3588]], "relaxed_in": "r²SCAN", "starting_structure": "a calculated one from the Materials Project", "slab": {"atoms": 24, "thickness_A": 16.4, "surface_cell": {"a": 5.59, "b": 5.59, "gamma": 90.0}}}, "values": {"surface_energy_J_per_m2": 0.33, "work_function_eV": null, "tensile_surface_stress_averaged_over_directions_N_per_m": -0.1, "outer_atoms_move_out_from_slab_middle_A": {"Cu": -1.07}}, "ground_state": {"method": "r²SCAN", "program": "dft", "energy_above_hull_meV_per_atom": 6, "magnetic_order": "none"}, "notes_on_the_results": {"notes": ["The crystal has next to no gap, but the slab has one of 0.48 eV, and its Fermi level is taken at the middle of that. So its levels are unreliable, and aren't given as values.", "Relaxing moves Cu atoms by up to 1.1 Å, so the values are of a face that has rearranged, and may no longer end as it was cut.", "The atoms of so soft a crystal can stay where the learned potential left them, with forces under the limit, so the outer atoms' moves are unsure."]}, "run_times": {"this_property": ["The learned potential PET-OMat, first guess at the structure, which DFT may not use (8 atoms): 14 s on 4 vCPUs (AMD EPYC).", "The learned potential PET-OMat, screening and relaxations of candidate slabs, 3 runs (at most 112 atoms): from 36 s (1 face) to 3.8 min (13 faces) on 16 vCPUs, summing to 5.3 min.", "r²SCAN relaxation in a fixed cell, 5 runs (cell with vacuum): from 78 s (24 atoms, 36 k-points, 4 steps) to 11 min (48 atoms, 24 k-points, 6 steps) on 16 vCPUs (AMD EPYC), summing to 23 min.", "r²SCAN single point, 7 runs: from 48 s (24 atoms, 100 k-points, cell with vacuum) to 8.4 min (48 atoms, 50 k-points, cell with vacuum) on 16 vCPUs (AMD EPYC), summing to 22 min.", "r²SCAN single point, 3 runs (8 atoms): from 2.5 min (1,200 k-points) to 4.8 min (1,260 k-points) on 4 vCPUs (AMD EPYC), summing to 11 min.", "r²SCAN single point with band energies, 3 runs (cell with vacuum): from 68 s (24 atoms, 100 k-points, bands at 28 k-points) to 19 min (48 atoms, 54 k-points, bands at 17 k-points) on 16 vCPUs (AMD EPYC), summing to 25 min.", "Together these used 21 vCPU-hours.", "These runs were for 5 cuts of its faces together."]}}